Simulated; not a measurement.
{"formula": "Ba2NdSbO6", "space_group": "R-3", "property": "point defect", "of": {"defect": "La on Ba's site"}, "method": {"name": "HSE06 supercell at one k-point, with the atoms held where r²SCAN left them after a search in PBEsol, and corrected for its size", "program": "VASP 6.6.1, with our DFT code for the band gap and the permittivities, and pydefect 0.10.1 for the correction"}, "notes": ["Charges from +1 to −1 were calculated, in a supercell of 60 atoms whose images lie 10.5 Å apart. There, at one mean-value k-point, away from Γ, VASP relaxed twelve defect structures with PBEsol, and then, with r²SCAN, the best at each charge that the defect held. A relaxation stops, often at its first step in the second functional, once it is predicted to gain under 4 meV more in the first or 8 meV in the second, and that gain is counted. One that runs out of steps may have up to 50 meV left. The size correction (after Kumagai and Oba) uses a static permittivity of 21 to 26 by axis.", "Where La has a partly filled d or f shell, its levels are less sure, since its structures and spins come from semilocal functionals, and a hybrid too can misplace such a shell.", "This La has its usual valence at a charge of +1, so at −1 the last electrons may be trapped on the host's atoms beside it. Only the nearest neighbours are listed, so longer bonds may be left out.", "The remaining notes are on the crystal's structure and ground state.", "Nd is calculated as trivalent, with its 4f electrons held in the core, so their moment and levels are left out. Its PAW file is pslibrary's, regenerated with an added f projector that was set by agreement with VASP.", "The gap in r²SCAN is usually too narrow, but the 4f levels that are left out, above all Pr's and Tb's, can really lie inside a wide gap, and make the real one narrower still.", "The ground state's values with spin–orbit coupling are our DFT code's without it, plus the changes that VASP finds in r²SCAN, since our DFT code can't add it with our PAW files that hold 4f electrons in the core."], "caution": "Some of these results are doubtful; see the notes after them.", "values": {"host_band_gap_eV": 5.73, "stable_charges": [1, -1], "transition_levels": [{"charges": "+1/-1", "above_valence_band_eV": 4.37, "below_conduction_band_eV": 1.35}]}, "structure": {"cell": {"a": 6.087, "c": 14.798}, "sites": [["Ba", "6c", 0, 0, 0.251], ["Nd", "3a", 0, 0, 0], ["Sb", "3b", 0, 0, 0.5], ["O", "18f", 0.0273, 0.4727, 0.2443]], "relaxed_in": "r²SCAN", "starting_structure": "a calculated one from the Materials Project"}, "ground_state": {"method": "r²SCAN", "program": "our DFT code", "energy_above_hull_meV_per_atom": 0, "magnetic_order_without_4f_moments": "none"}, "notes_on_the_results": {"notes": ["VASP then ran HSE06 on three of the defect's structures and on the perfect cell, with the atoms held. Those are the states that were stable in r²SCAN or might become so, with any other spin that lay lowest in PBEsol but that neither of the two could hold, and the hybrid hasn't tested any other charge. The valence-band top is the perfect cell's highest level, moved by r²SCAN's step from its k-point to the true top, and the gap of 5.7 eV is HSE06's by our DFT code. These values leave out spin–orbit coupling, which hardly changes the ground state's gap. The 4f electrons of Nd are held in the core, so any band edge, level or trapping that they would bring is left out.", "As the Fermi level rises through the gap, the defect's charge goes from +1 to −1. (+1/−1) lies 4.37 eV above the valence-band top and 1.35 eV below the conduction-band bottom. It takes more than one electron at once (negative U), and there the charge 0 lies 0.62 eV higher.", "Counting from the valence-band top, the study from r²SCAN's energies, in the same gap, has (+1/0) at 4.45 eV; (0/−1) at 4.47 eV. That study's energy at a charge of 0 isn't plain r²SCAN's, whose self-interaction tends to spread a carrier. The trapped electron's energy is taken from its orbital, as calculated in the same structure without that carrier. Not all of that study's levels are settled.", "At a charge of +1, it has 10 O at 2.55 to 3.34 Å, where Ba had 12 O at 2.80 to 3.30 Å (of which 2 O are now 3.32 to 3.36 Å away), and lies 0.3 Å off the site. At a charge of −1, it has 10 O at 2.14 to 3.42 Å, where Ba had 12 O at 2.80 to 3.30 Å (of which 2 O are now 3.33 to 3.49 Å away), and one O atom has moved 1.2 Å towards the defect's site.", "With self-interaction taken out, the study in r²SCAN traps an electron 1.28 eV from the conduction-band bottom, at a charge of 0. Methods can differ by half an eV or more on such a carrier, even on one structure.", "HSE06 often makes so wide a gap too narrow, by a few tenths of an eV or, in the widest, by over 2 eV, so levels may lie further from one edge or both than is given, and one just inside the true gap may be missed."], "on_the_method": {"known_error": "Twenty donors' levels were 0.13 eV from measured ones on average, but the eight deeper than 0.1 eV were 0.3 off and the worst 1.2."}}, "run_times": {"this_property": ["Our DFT code, r²SCAN single point (10 atoms, 4×4×4 k-mesh): 4 s on 4 vCPUs (AMD EPYC).", "Our DFT code, HSE06 single point with band energies (10 atoms, 3×3×3 k-mesh, bands at 1 k-point): 17 s on 16 vCPUs (Intel Xeon).", "Our DFT code, r²SCAN single point with band energies (10 atoms, 5×5×5 k-mesh, bands at 4 k-points): 8 s on 4 vCPUs (Intel Xeon).", "Our DFT code, r²SCAN DFPT Γ-point phonons, permittivity and Born charges with their ground state (10 atoms, 4×4×4 k-mesh, 4×4×4 k-mesh for the field's response in a reduced basis, 8×8×8 k-mesh for the sum of the electric susceptibility): 2.8 min on 16 vCPUs (AMD EPYC).", "pydefect, finite-size charge corrections, 21 runs: 2 to 3 s each on 4 vCPUs (AMD EPYC), summing to 54 s.", "Its runs, timed or not, include those on the perfect crystal, and the semilocal search for the defect's structures."]}}